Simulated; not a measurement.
{"property": "capture of carriers at a defect's level", "host": "β-Ga₂O₃", "formula": "Ga2O3", "space_group": "C2/m", "defect": "Li on a site of Ga", "symbol": "Li_Ga", "level": "(-1/-2)", "lies_on": "site 2 of Ga's 2 kinds (6 O at a mean 2.00 Å in the crystal)", "method": "Every value is calculated by DFT, and not measured, in our plane-wave PAW DFT code. Each is under its method's name: the screened hybrid HSE06; DD-r²SCAN, which is r²SCAN with a share of 1/ε∞ = 0.265 of unscreened exact exchange; the middle-range hybrid HISS; or plain r²SCAN, whose gap is too narrow. The cell has 170 sites, on r²SCAN's lattice, with one mean-value k-point and smooth cutoffs centred on 510 eV (HSE06 and HISS) and 540 eV (DD-r²SCAN and r²SCAN). Each charge's start came from a search of many sites, shapes and spins in r²SCAN and HSE06, on an earlier build. HSE06 relaxed those starts. To find two states that a downhill path joins, one charge's structure is then given the other charge and relaxed. Each method relaxed both states at those spins, and followed each along the line through the minima, with closed shells kept unpolarised. Lower electronic states were searched for at both minima's structures, and not at the other points. The points take a looser SCF tolerance than the default, which moved a test's energy by under 0.2 meV. Where the carrier leaves its orbital on the defect, the difference of the two curves is extended as a straight line. Levels have Kumagai and Oba's correction (Phys. Rev. B 89, 195205), and count from that method's own band edges. The ions beyond the cell are added, as a second vibration that a point charge displaces, to the relaxation energies, Huang–Rhys factors, light, barriers and cross-sections. Cross-sections follow Alkauskas, Yan and Van de Walle (Phys. Rev. B 90, 075202), on each method's anharmonic curves. All take HSE06's electron–phonon coupling with the bands within 26 meV of the edge, uncorrected for the cell's charge, and a point charge's Sommerfeld factor at HSE06's harmonic mean mass. That analysis is by our own code. There is no spin–orbit coupling, dispersion term, vibrational entropy or narrowing of the gap by vibrations.", "lab_check": {"result": "This kind missed most of the marks that were set before it was compared with measurements. Only its levels passed. The figures are HSE06's, mostly for Si, Ge and GaN, and no gate oxide or silicon nitride was checked.", "levels": "Passed in HSE06 and DD-r²SCAN, and missed in the other two. 55 of 57 were found, and missed by 0.13 eV on average (10% of the gap), and by up to 0.67. DD-r²SCAN's missed by 0.13, HISS's by 0.18 and r²SCAN's by 0.28. Differences within a host missed by 0.14 eV, which is 90% of their mean size, though those over 0.2 eV had the right sign in 93% of pairs. The only three in oxides (Ga₂O₃ and ZnO) were all about 0.4 eV too shallow (34 to 71% of their depth). HSE06's gaps of GaN and AlN are 8% too narrow, and the other hybrids' 5 to 16% too wide. Oxides' gaps may be further off.", "relaxation_energies": "Missed. 20 were too large by 0.17 eV on average (53% of the measured mean), as an offset and not a factor, and the other hybrids' were larger still. In GaN about 0.07 eV of that comes from how the measured ones are defined. Changes within a host were good to 28%, and those over 0.1 eV had the right sign in 96% of pairs. Ten phonon energies were 37% too low, largely as they leave out the ions beyond the cell.", "light": "Missed. All 16 energies were too low, by 0.45 eV on average (17%; DD-r²SCAN's missed by 12% and HISS's by 11%) and by up to 1.3 in ZnO, though changes over 0.2 eV within a host all had the right sign. Ten widths in GaN were within 11% on average, but their order was unreliable.", "cross_sections": "Missed badly. 30 of 44 got a value. The 16 that release under three times their relaxation energy were off by a median factor of 10, and by up to 10⁵. The other 14 were off by a median factor of about 6,000, and by up to 10¹⁰ or more, nearly all too low, as were all 7 at attractive centres.", "barriers": "Missed. The cross-sections' own had a value for only 11, which missed by 0.02 eV on average, or as much as their size. Of the 16 classical barriers on the curves, 8 were under 0.1 eV, and the rest were 0.12 to 2.3 eV. So a high barrier or a small cross-section here doesn't show that the real capture is slow."}, "known_error": "A random sample, of 69 levels of 25 defects, was repeated in HSE06 in a cell about twice as large, at one k-point. In gaps over 2 eV the levels moved by 0.3% of the gap on average, the relaxation energies by 1.5% of their mean and the barriers by 5% of theirs. In narrower gaps those were 1.3%, 7% and 27%, the last mostly in a few cases. Cross-sections typically moved under twofold, but at worst by over 10⁵ (in Ge). By the later, fuller set of those repeats, about one in nine distances between the minima, and one in seven Huang–Rhys factors, moved by 10% or more. Searching 26 crossings in all coordinates changed their barriers by about 20% of their mean, and lowered 5 by over 0.1 eV. In a small cell, VASP's HSE06 repeated 172 sums of the two relaxation energies to 0.3% of their mean in the wider gaps, and to 0.5% in the narrower. In one more it ended in another electronic state, and was 55% higher. A barrier that rests on an extended curve is rough. Searching 61 defects again, with three times the random moves, found a lower state at 7 of their 183 stable charges (4%).", "definitions": "Q is the mass-weighted distance along the straight line from the higher charge's minimum (x = 0) to the lower's (x = 1). A charge's relaxation energy is its energy at the other's structure above its own minimum. Its phonon energy is from the cell's curvature along Q about that minimum, and its Huang–Rhys factor counts the phonons in its relaxation. A barrier on the curves is the least classical energy at which the two states meet, with the carrier at its band's edge. Tunnelling or a crossing off the line can make a real activation energy far lower, and a repulsive centre's field adds to it. Marcus's is (released − λ)²/4λ, for the mean relaxation energy λ, where the two are within twofold. A capture is inverted if it releases more than the final charge's relaxation energy. Light's energies are vertical ones, between the level and that band's edge. They're given where they lie in the gap and both charges keep the carrier on the defect, and don't show that it glows. A width is at half height, for a Gaussian. It takes one vibration along the line for all those in the cell, and so is narrower than they would give wherever soft and stiff ones both take part. A cross-section is for direct capture by many phonons alone, into one final structure, and is the coefficient over √(3kT/m), with the density-of-states mass. It leaves out capture through excited or hydrogen-like states, other vibrations, Auger capture and light, so a real one can be far larger. The carrier is taken to be in its band, though many oxides trap holes by themselves. A host's atom between the sites, with an empty site beside it, has sometimes just swung aside by about 1 Å, with its bonds whole. A small v is a vacancy.", "notes_with_values_in_HSE06_unless_they_name_another_method": ["In this host HSE06 traps a hole with no defect, about 0.24 eV from its band's edge. So a defect binds one only by as much as its level is deeper than that.", "Some of these results are doubtful; see the notes after them."], "band_gap_eV": {"HSE06": 4.21, "DD-r²SCAN": 5.54, "HISS": 5.39, "r²SCAN": 3.02}, "level_above_valence_band_eV": {"HSE06": 1.36, "DD-r²SCAN": 2.13, "HISS": 1.94, "r²SCAN": 0.78}, "distance_between_the_minima_u½Å": {"HSE06": 2.12, "DD-r²SCAN": 2.28, "HISS": 2.34, "r²SCAN": 1.31}, "longest_move_of_an_atom_Å": {"HSE06": 0.22, "DD-r²SCAN": 0.18, "HISS": 0.19, "r²SCAN": 0.09}, "part_of_each_relaxation_energy_from_ions_beyond_the_cell_eV": 0.3, "states": [{"charge": -1, "net_spin_μB": 1, "structure_in_HSE06": "One Li lies on a 6-fold site of Ga, with 6 O at 1.98 to 2.26 Å.", "relaxation_energy_eV": {"HSE06": 0.82, "DD-r²SCAN": 1.13, "HISS": 1.25, "r²SCAN": 0.49}, "phonon_energy_meV": {"HSE06": 37, "DD-r²SCAN": 38, "HISS": 38, "r²SCAN": 32}, "Huang_Rhys_factor": {"HSE06": 18.0, "DD-r²SCAN": 26.0, "HISS": 29.0, "r²SCAN": 9.6}}, {"charge": -2, "net_spin_μB": 0, "structure_in_HSE06": "One Li lies on a 6-fold site of Ga, with 6 O at 1.98 to 2.29 Å.", "relaxation_energy_eV": {"HSE06": 1.25, "DD-r²SCAN": 1.36, "HISS": 1.42, "r²SCAN": 0.59}, "phonon_energy_meV": {"HSE06": 43, "DD-r²SCAN": 43, "HISS": 44, "r²SCAN": 38}, "Huang_Rhys_factor": {"HSE06": 26.0, "DD-r²SCAN": 28.0, "HISS": 29.0, "r²SCAN": 12.0}}], "electron_capture": {"reaction": "Li_Ga(-1) + e⁻ → Li_Ga(-2)", "centre": "repulsive", "energy_released_eV": {"HSE06": 2.85, "DD-r²SCAN": 3.41, "HISS": 3.45, "r²SCAN": 2.24}, "barrier_on_the_curves_eV": {"HSE06": 0.41, "DD-r²SCAN": 0.7, "HISS": 0.68, "r²SCAN": 0.89}, "Marcus's_barrier_eV": {"HSE06": 0.79, "DD-r²SCAN": 0.94, "HISS": 0.85, "r²SCAN": 1.33}, "emitted_light_eV": {"HSE06": 1.6, "DD-r²SCAN": 2.05, "HISS": 2.04, "r²SCAN": 1.64}, "its_width_at_0_K_eV": {"HSE06": 0.62, "DD-r²SCAN": 0.62, "HISS": 0.62, "r²SCAN": 0.45}, "absorbed_light_that_frees_the_carrier_eV": {"HSE06": 3.67, "DD-r²SCAN": 4.54, "HISS": 4.7, "r²SCAN": 2.73}, "direct_multiphonon_cross_section_at_300_K_cm²": {"HSE06": 8.7e-23, "DD-r²SCAN": "under 1e-24", "HISS": "under 1e-24", "r²SCAN": "under 1e-24"}, "in_HSE06": {"coupling_eV_per_u½Å": 0.0038, "coupling_taken_at": "Li_Ga(-2)", "Sommerfeld_factor_at_300_K": 0.029, "coefficient_at_300_K_cm³_per_s": 2e-15, "cross_section_cm²": {"150 K": 3.3e-24, "450 K": 1e-21}, "its_activation_energy_near_300_K_eV": 0.15}}, "hole_capture": {"reaction": "Li_Ga(-2) + h⁺ → Li_Ga(-1)", "centre": "attractive", "energy_released_eV": {"HSE06": 1.36, "DD-r²SCAN": 2.13, "HISS": 1.94, "r²SCAN": 0.78}, "barrier_rests_on_an_extended_curve_in": "DD-r²SCAN, HISS and r²SCAN", "barrier_on_the_curves_eV": {"HSE06": "not found, as the level stops moving", "DD-r²SCAN": 0.22, "HISS": 0.13, "r²SCAN": 0.05}, "Marcus's_barrier_eV": {"HSE06": 0.03, "DD-r²SCAN": 0.16, "HISS": 0.07, "r²SCAN": 0.03}, "emitted_light_eV": {"HSE06": 0.54, "DD-r²SCAN": 1.0, "HISS": 0.69, "r²SCAN": 0.3}, "its_width_at_0_K_eV": {"HSE06": 0.4, "HISS": 0.54}, "absorbed_light_that_frees_the_carrier_eV": {"HSE06": 2.61, "DD-r²SCAN": 3.49, "HISS": 3.35, "r²SCAN": 1.38}, "doubts_on_the_cross_section": "An attractive centre often captures much faster through its hydrogen-like states. A value over 1.1e-14 cm² passes what s-wave scattering allows at 300 K, so it only shows that the capture is very fast.", "direct_multiphonon_cross_section_at_300_K_cm²": {"DD-r²SCAN": 1.9e-15, "HISS": 1.6e-14, "r²SCAN": 4.5e-14}, "its_range_among_the_hybrids_in_decades": 0.9, "in_HSE06": {"coupling_eV_per_u½Å": 0.015, "coupling_taken_at": "Li_Ga(-1)", "Sommerfeld_factor_at_300_K": 56.0}}, "agreement_between_methods": {"the_level_lies": {"in the gap's lower half": "HSE06, DD-r²SCAN, HISS and r²SCAN"}, "the_lower_barrier_on_the_curves_is": {"the hole's": "DD-r²SCAN, HISS and r²SCAN"}, "the_electron's_capture_is": {"inverted": "HSE06, DD-r²SCAN, HISS and r²SCAN"}, "the_hole's_capture_is": {"inverted": "HSE06, DD-r²SCAN, HISS and r²SCAN"}, "range_of_λ_among_the_hybrids_as_percent_of_its_mean": 25}, "atoms_in_HSE06": {"orbital_that_takes_the_carrier": "By Löwdin's projections at x = 0.5 and one k-point, which can make like atoms differ, it has 61% on O4 (mostly p), 12% on O7 (mostly p), 5% on O1 (mostly p) and 5% on O2 (mostly p), and 2% on the half of the atoms that is furthest from the defect.", "columns": "atom | place at x = 0, in Å from the defect's middle | move to x = 1, in Å | moments at x = 0 and 1, in μB | Bader charges likewise", "nearest_atoms": ["Li1 | 0.00 0.00 0.00 | -0.15 0.00 -0.04 | 0.00 0.00 | 0.90 0.90", "O1 | 0.24 -1.60 -1.14 | 0.06 -0.02 -0.01 | 0.02 0.00 | -1.36 -1.36", "O2 | 0.24 1.60 -1.15 | 0.06 0.02 -0.02 | 0.02 0.00 | -1.36 -1.36", "O3 | 1.81 0.00 0.84 | -0.03 0.00 0.01 | 0.00 0.00 | -1.36 -1.36", "O4 | -2.15 0.00 -0.20 | 0.04 0.00 -0.11 | 0.73 0.00 | -0.83 -1.34", "O5 | -0.30 1.66 1.50 | -0.01 0.01 0.01 | 0.00 0.00 | -1.35 -1.35", "O6 | -0.31 -1.66 1.51 | -0.01 -0.01 0.01 | 0.00 0.00 | -1.35 -1.35", "O7 | -2.62 0.00 2.27 | -0.04 0.00 0.21 | 0.15 0.00 | -1.26 -1.34", "Ga1 | -3.13 1.58 -0.57 | 0.08 -0.09 0.00 | 0.01 0.00 | 1.97 1.96", "Ga2 | -3.13 -1.58 -0.57 | 0.08 0.09 0.01 | 0.01 0.00 | 1.97 1.96", "O8 | -4.43 1.52 0.74 | 0.01 0.01 0.00 | 0.00 0.00 | -1.35 -1.35", "O9 | -4.43 -1.52 0.73 | 0.01 -0.01 0.00 | 0.00 0.00 | -1.35 -1.35"]}, "curves_in_HSE06": {"columns": "x | Q in u½Å | the cell's energy in eV above its own minimum, of Li_Ga(-1) | of Li_Ga(-2). Brackets mark a point that the curve leaves out, as one charge's electrons are changing their state there or before it, and a dash one that wasn't obtained.", "points": ["-1.77 | -3.76 | 2.619 | (6.879)", "-1.32 | -2.80 | 1.412 | 5.003", "-0.88 | -1.87 | 0.610 | 3.321", "-0.45 | -0.95 | 0.154 | 1.981", "0.00 | 0.00 | 0.000 | 0.952", "0.25 | 0.53 | 0.044 | 0.539", "0.50 | 1.06 | 0.168 | 0.241", "0.75 | 1.59 | 0.343 | 0.061", "1.00 | 2.12 | 0.523 | 0.000", "1.38 | 2.93 | 0.819 | 0.144", "1.77 | 3.77 | (1.338) | 0.608", "2.16 | 4.60 | – | 1.410", "2.57 | 5.45 | – | 2.613"]}, "repeats": {"HSE06_in_80_sites_at_one_k_point": {"level_above_valence_band_eV": 1.42, "distance_u½Å": 1.94, "relaxation_energies_eV": [0.83, 1.24], "barriers_eV": {"electron": 0.38, "hole": 0.18}, "sum_of_that_cell's_own_two_relaxation_energies_at_those_structures_eV": {"HSE06 in our DFT code": 1.306, "HSE06 in VASP 6.6.1, at 600 eV": 1.295, "the RPA on HSE06's orbitals, in our DFT code, for which one k-point is rough, above all in a narrow gap": 1.207}}, "HSE06_in_340_sites_at_one_k_point": {"level_above_valence_band_eV": 1.37, "distance_u½Å": 2.18, "relaxation_energies_eV": [0.81, 1.26], "barriers_eV": {"electron": 0.39, "hole": "not found, as the level stops moving"}, "cross_sections_at_300_K_cm²": {"electron": 1.1e-22}}}, "host_crystal": {"primitive_cell_Å": ["0.0000 3.0398 0.0000", "-1.3888 0.0000 5.6410", "6.1283 -1.5199 0.0022"], "supercell_matrix": [[-2, -2, -1], [-4, 1, 0], [1, -1, -2]], "nearest_image_Å": 12.6, "means_over_directions_in_r²SCAN": {"optical_permittivity": 3.78, "static_permittivity": 11.0, "mean_longitudinal_optical_phonon_meV": 80}, "masses_of_one_band_and_valley_in_HSE06": {"electron": {"density_of_states": 0.27, "harmonic_mean": 0.27}, "hole": {"density_of_states": 3.7, "harmonic_mean": 3.6}}}, "notes_on_the_results": {"notes_with_values_in_HSE06_unless_they_name_another_method": ["This Li_Ga(-1) lies 0.25 eV above the lowest that was found at that charge, which lies on site 1 of Ga's 2 kinds (4 O at a mean 1.84 Å in the crystal). The level between the two charges' lowest states, which needs a change of site, is at 1.61 eV from the valence band's edge.", "In HSE06 the level stops moving along the line before it reaches the valence band. An excited state, which an extended curve may follow, or other motions could still take it there, so this doesn't show that holes are captured slowly.", "In HSE06 the carrier moves to other atoms on the way to the valence band, and the curves follow it. Its first orbital might still reach the band.", "In DD-r²SCAN the carrier changes its orbital on the defect between the minima. The curves keep to one orbital, so barriers beyond that change are less sure."]}, "run_times": ["HSE06 relaxation and search for lower electronic states in our DFT code, 4 runs (170 atoms): 22 to 36 s each on one H200.", "HSE06 in our DFT code: both charges' relaxations, the points of both curves, and the searches for lower electronic states, 3 runs (80 to 340 atoms): 76 to 572 s each on one H200.", "HSE06 relaxation of the perfect supercell, and band edges in the primitive cell, in our DFT code, 3 runs (80 to 340 atoms): 13 to 27 s each on one H200.", "HSE06 electron–phonon couplings with the band edges in our DFT code, 2 runs (170 to 340 atoms): 136 to 801 s each on one H200.", "DD-r²SCAN in our DFT code: both charges' relaxations, the points of both curves, and the searches for lower electronic states (170 atoms): 251 s on one H200.", "DD-r²SCAN relaxation of the perfect supercell, and band edges in the primitive cell, in our DFT code (170 atoms): 17 s on one H200.", "HISS in our DFT code: both charges' relaxations, the points of both curves, and the searches for lower electronic states (170 atoms): 282 s on one H200.", "HISS relaxation of the perfect supercell, and band edges in the primitive cell, in our DFT code (170 atoms): 51 s on one H200.", "r²SCAN in our DFT code: both charges' relaxations, the points of both curves, and the searches for lower electronic states (170 atoms): 742 s on 32 vCPUs (AMD EPYC).", "r²SCAN relaxation of the perfect supercell, and band edges in the primitive cell, in our DFT code (170 atoms): 20 s on 32 vCPUs (AMD EPYC).", "HSE06 search for the two states' crossing in all coordinates, in our DFT code, 2 runs (170 atoms): 426 to 599 s each on one H200.", "two points in the RPA on HSE06's orbitals in our DFT code, in the small cell, 2 runs (80 atoms): 114 to 185 s each on one H200."]}